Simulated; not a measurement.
{"formula": "Pd2PtZn5", "space_group": "I4/mmm", "property": "Bader charges", "method": {"name": "r²SCAN, with Bader's analysis of the density", "program": "our DFT code", "known_error": "In our tests on over 100 crystals, our DFT code's and VASP's mean charges of an element differed by 0.01 e in the median, and by about 0.3 e at most, in perchlorates, where our DFT code's match a calculation with all the electrons."}, "notes": ["Sites are numbered by element in the order of the structure's list, and are given only where an element's atoms differ by 0.05 e or more.", "A Bader charge is not an oxidation state: in a salt it's usually smaller, and in an alloy it also counts how the atoms share the space.", "Our own script averages the atoms' charges, and gives any maximum of the density on a bond between two like atoms of a non-metal or metalloid to those atoms.", "Electrons between the atoms, as in an electride, count as an atom's unless the density has a maximum there.", "The values leave out spin–orbit coupling."], "values": {"mean_charges_e": {"Pd": -0.48, "Pt": -1.08, "Zn": 0.41}, "charges_of_unlike_sites_e": {"Zn1": 0.35, "Zn2": 0.42}, "mean_basin_volumes_Å3": {"Pd": 16.3, "Pt": 20.9, "Zn": 11.8}}, "structure": {"cell": {"a": 3.957, "c": 14.351}, "sites": [["Pd", "4e", 0, 0, 0.2486], ["Pt", "2a", 0, 0, 0], ["Zn", "2b", 0, 0, 0.5], ["Zn", "8g", 0, 0.5, 0.1282]], "relaxed_in": "r²SCAN", "starting_structure": "a calculated one from the Alexandria database"}, "ground_state": {"method": "r²SCAN", "program": "our DFT code", "energy_above_hull_meV_per_atom": 42, "magnetic_order": "none"}, "run_times": {"this_property": ["Our DFT code, r²SCAN single point with Bader charges (8 atoms, 800 k-points): 24 s on 4 vCPUs (AMD EPYC)."]}}